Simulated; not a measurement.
{"formula": "Mg2FeRh5Si2", "space_group": "P4/mbm", "property": "relaxed structure and formation energy", "method": {"name": "r²SCAN", "program": "dft", "known_error": "On magnetic metals in our tests, it missed measured formation enthalpies by 0.08 eV per atom and volumes by 2% on average. Its competing phases and elements may have used any of our builds. Put on one zero, their energies agreed within 0.13 meV per atom in nine of ten, but about one magnetic run in fifty ended in another state."}, "notes": ["A learned potential took the relaxation's first steps, and DFT finished it. No distortion of lower symmetry was looked for, except any that an order of spins or orbitals brings, so the crystal may be unstable against one.", "The hull is built from a list of measured and predicted phases of these elements, in the same method. Most of those were relaxed by a learned potential and then loosely by DFT, which in a few left the potential's cell as it was.", "In our tests the cohesive energies of 22 transition metals missed by 0.4 eV per atom on average, and a compound carries its elements' errors in proportion.", "The states at the Fermi level are averaged over about 0.1 eV.", "A label such as Rh1 counts that element's sites, in the structure's order.", "Our list of phases has no other structure of this formula, so none was compared.", "r²SCAN puts the magnetic metals Cr, Fe and Co too low in energy beside many of their compounds, so one that has been made can seem unstable, most of all where that element is among its competing phases. In our tests, the formation energies of CoSb, Co₂P, Zr₂Co, HfCo₂, FeGe, FeSi and Cr₃Si lay about 0.1 to 0.2 eV per atom above measured ones, but those of Pt's alloys with Cr or Fe (CrPt₃, FePt, FePt₃ and Fe₃Pt) lay about as far below.", "r²SCAN can give a metal moments that are too large, or that the real one lacks, and can choose the wrong order."], "values": {"formation_energy_eV_per_atom": -0.64, "energy_above_hull_meV_per_atom": 74, "cohesive_energy_eV_per_atom": 5.1, "band_gap_eV": 0.0, "states_at_fermi_level_per_eV_per_atom": 0.24, "unenhanced_sommerfeld_coefficient_mJ_per_K2_per_mol_of_atoms": 0.57, "density_g_per_cm3": 7.74, "volume_Å3_per_atom": 14.48, "magnetic_order": "ferromagnetic", "kind_of_order_is_decided_in_this_method": true, "net_moment_μB_per_formula_unit": 4.51, "dimensions_of_bonding": 3, "is_polar": false, "nearest_neighbours_Å": {"Rh–Si": 2.32, "Fe–Rh": 2.6, "Mg–Si": 2.68}, "neighbours": {"Mg": "3 Si (1 at 2.68 and 2 at 2.90 Å), 10 Rh (2 at 2.80, 4 at 2.94 and 4 at 3.06 Å) and 2 Mg at 3.19 Å", "Fe": "8 Rh at 2.60 Å [cube]", "Rh1": "4 Si at 2.37 Å, 4 Mg at 2.80 Å and 4 Rh at 2.92 Å", "Rh2": "2 Si at 2.32 Å (87° apart), 2 Fe at 2.60 Å, 4 Rh (2 at 2.90, 1 at 2.92 and 1 at 3.04 Å) and 4 Mg (2 at 2.94 and 2 at 3.06 Å)", "Si": "6 Rh (4 at 2.32 and 2 at 2.37 Å) and 3 Mg (1 at 2.68 and 2 at 2.90 Å)"}, "shortest_distances_of_other_pairs_Å": {"Fe–Fe": 3.19, "Si–Si": 3.19, "Mg–Fe": 3.53, "Fe–Si": 3.74}, "lowest_mixture_of_other_formulas": [{"formula": "MgRh4Si2", "space_group": "Pnma", "share_of_atoms": 0.467, "formation_energy_eV_per_atom": -0.825, "structure_is_by_analogy": true}, {"formula": "Mg2Rh3Si", "space_group": "Cmmm", "share_of_atoms": 0.4, "formation_energy_eV_per_atom": -0.768, "structure_is_from": "Alexandria"}, {"formula": "Fe3Rh", "space_group": "P4/mmm", "share_of_atoms": 0.133, "formation_energy_eV_per_atom": -0.165, "structure_is_from": "Alexandria"}], "energy_above_that_mixture_meV_per_atom": 74}, "structure": {"cell": {"a": 9.531, "c": 3.188}, "sites": [["Mg", "4g", 0.1711, 0.6711, 0], ["Fe", "2a", 0, 0, 0], ["Rh", "2c", 0, 0.5, 0.5], ["Rh", "8j", 0.072, 0.2025, 0.5], ["Si", "4g", 0.3697, 0.8697, 0]], "relaxed_in": "r²SCAN", "before_relaxation": {"source": "a calculated one from the Alexandria database", "space_group": "P4/mbm", "cell": {"a": 9.558, "c": 3.244}, "sites": [["Mg", "4g", 0.171, 0.671, 0], ["Fe", "2a", 0, 0, 0], ["Rh", "2c", 0, 0.5, 0.5], ["Rh", "8j", 0.0722, 0.2022, 0.5], ["Si", "4g", 0.3692, 0.8692, 0]]}}, "notes_on_the_results": {"notes": ["The formation energy is relative to hcp Mg, ferromagnetic bcc Fe, fcc Rh and diamond Si.", "Its electrons could fill whole bands, but these overlap the next by at least 1.36 eV."]}, "run_times": {"relaxation_and_ground_state": ["The learned potential PET-OMat, first guess at the structure, which DFT may not use (20 atoms): 16 s on 4 vCPUs (AMD EPYC).", "r²SCAN single point, 2 runs (20 atoms): 12 s (32 k-points, spin-polarised) and 15 s (144 k-points, light settings) on 4 vCPUs (AMD EPYC).", "r²SCAN single point, 11 runs (spin-polarised): from 6 s (20 atoms, 144 k-points, light settings) to 40 s (20 atoms, 324 k-points) on 16 vCPUs, summing to 3.1 min.", "r²SCAN relaxation, 3 runs (20 atoms, spin-polarised): from 20 s (126 k-points, 5 steps) to 30 s (324 k-points, 5 steps) on 16 vCPUs, summing to 78 s.", "r²SCAN single point with band energies (20 atoms, 324 k-points, bands at 108 k-points, spin-polarised): 27 s on 16 vCPUs (AMD EPYC).", "Together these used 81 vCPU-minutes."]}}